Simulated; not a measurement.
{"material": "amorphous Al₀.₈Ge₀.₂O₁.₆ on GaN", "family": "amorphous insulators on GaN and silicon carbide", "design": {"channel": "GaN", "host": "Al", "guest": "Ge", "share": 0.2, "nitrogen": 0}, "what": "one periodic stack of amorphous Al₀.₈Ge₀.₂O₁.₆ and GaN(0001), with two interfaces", "formula": "Al40Ga120Ge10H18N120O89", "method": "Quenched from the melt with the learned potential PET-MAD, and partly relaxed in r²SCAN with the channel's inner planes held. The barriers use this stack's line-up, HSE06 edges for the channel, and dielectric-dependent PBE0 edges for the vibrating glass. The channel is two mirrored halves, whose backs are capped with hydrogen and face each other across a gap.", "check_against_measurements": {"summary": "Barriers for holes were compared with 18 photoemission values from three groups, mostly of simple oxides on GaN. A change of insulator within one group's values was 0.63 eV off, against 1.03 eV for predicting no change, but among the metal oxides alone it was hardly better than predicting no change. Barriers for electrons failed the same check (1.6 eV off, no better than no change), and oxynitrides, the interface's own dipole and the other properties are unchecked.", "properties": {"barrier for holes": {"bar": "missed, with an error in a change of 0.63 eV, where 0.5 was allowed and predicting no change gives 1.03", "least_change_taken_as_resolved": "0.65 eV"}}, "failed": {"barrier for electrons": "an error in a change of 1.63 eV, against a bar of 0.50 and 1.60 for predicting no change"}}, "known_limit": "Against 12 measured cases on GaN and SiC, ten of this method's conduction edges were within about 0.8 eV, as often high as low. MgO's was about 3 eV too low, and that of an oxide of Al and Ti 1.5 eV too high. So a change in the barrier for electrons between insulators was no better than predicting none.", "caveats": ["By our own rule, a cell is partly crystallised if its cations' strongest Bragg peak is over half a perfect crystal's. Glassy ones have 0.15 to 0.4 of it, and some lie between.", "The hybrid's gaps of these glasses can miss those of real films by about 2 eV either way. Silica's is 9.9 eV against a measured 8.9 (Afanas'ev and Stesmans, 2000), and MgO's barriers on GaN are 2.3 eV for holes and 0.1 for electrons, against a measured 1.2 and 2.8 (Supardan and colleagues, 2019)."], "against_photoemission": "This very pair wasn't compared. In the check's Al₂O₃ on GaN, the insulator's conduction edge over the channel's valence edge is 0.13 eV above the median of 3 series of measurements (whose values span 0.8 eV), and the barrier for holes is within 0.1 eV of the median of 2 series of measurements (whose values span 0.8 eV). This design may miss by another amount.", "quench_ps": 13.8, "partly_crystallised": false, "strongest_bragg_peak_of_the_cations": 0.169, "barriers_ev": {"electrons": 2.283, "holes": 1.358}, "r2scan_gap_at_one_k_point_ev": 1.804, "largest_force_left_ev_angstrom": 0.096, "structure_from_learned_potential": {"lattice_angstrom": [[9.567, 5.524, 0.0], [-9.567, 5.524, 0.0], [0.0, 0.0, 47.355]], "sites_fractional": [["Ga", 0.0115, 0.4976, 0.5917], ["Ga", 0.1688, 0.8337, 0.5849], ["Ga", 0.9989, 0.998, 0.5931], ["Ga", 0.164, 0.3302, 0.592], ["Ga", 0.3257, 0.6561, 0.6001], ["Ga", 0.3348, 0.1679, 0.5909], ["Ga", 0.5034, 0.503, 0.5952], ["Ga", 0.6652, 0.8429, 0.593], ["Ga", 0.4972, 0.992, 0.5915], ["Ga", 0.6683, 0.3264, 0.5936], ["Ga", 0.8322, 0.654, 0.5921], ["Ga", 0.8366, 0.1619, 0.5926], ["N", 0.1744, 0.6718, 0.5782], ["N", 0.3348, 0.0024, 0.5778], ["N", 0.1668, 0.1624, 0.5788], ["N", 0.3352, 0.4987, 0.5815], ["N", 0.4909, 0.8243, 0.5788], ["N", 0.505, 0.3363, 0.5804], ["N", 0.67, 0.6709, 0.5811], ["N", 0.8396, 0.9998, 0.5778], ["N", 0.6656, 0.1599, 0.5793], ["N", 0.8373, 0.4896, 0.5786], ["N", 0.9974, 0.8288, 0.5802], ["N", 0.0022, 0.3292, 0.5766], ["Ga", 0.1688, 0.6654, 0.5371], ["Ga", 0.3355, 0.0018, 0.5364], ["Ga", 0.166, 0.1664, 0.5377], ["Ga", 0.3339, 0.5013, 0.5393], ["Ga", 0.4978, 0.831, 0.5384], ["Ga", 0.5017, 0.3351, 0.5382], ["Ga", 0.6663, 0.6677, 0.5388], ["Ga", 0.8339, 0.0004, 0.5374], ["Ga", 0.6673, 0.166, 0.5381], ["Ga", 0.834, 0.4976, 0.5377], ["Ga", 0.9979, 0.8331, 0.5372], ["Ga", 0.0001, 0.3324, 0.5369], ["N", 0.0, 0.5, 0.5241], ["N", 0.1667, 0.8333, 0.5241], ["N", 0.0, 0.0, 0.5241], ["N", 0.1667, 0.3333, 0.5241], ["N", 0.3333, 0.6667, 0.5241], ["N", 0.3333, 0.1667, 0.5241], ["N", 0.5, 0.5, 0.5241], ["N", 0.6667, 0.8333, 0.5241], ["N", 0.5, 0.0, 0.5241], ["N", 0.6667, 0.3333, 0.5241], ["N", 0.8333, 0.6667, 0.5241], ["N", 0.8333, 0.1667, 0.5241], ["Ga", 0.0, 0.5, 0.4828], ["Ga", 0.1667, 0.8333, 0.4828], ["Ga", 0.0, 0.0, 0.4828], ["Ga", 0.1667, 0.3333, 0.4828], ["Ga", 0.3333, 0.6667, 0.4828], ["Ga", 0.3333, 0.1667, 0.4828], ["Ga", 0.5, 0.5, 0.4828], ["Ga", 0.6667, 0.8333, 0.4828], ["Ga", 0.5, 0.0, 0.4828], ["Ga", 0.6667, 0.3333, 0.4828], ["Ga", 0.8333, 0.6667, 0.4828], ["Ga", 0.8333, 0.1667, 0.4828], ["N", 0.1667, 0.6667, 0.4693], ["N", 0.3333, 1.0, 0.4693], ["N", 0.1667, 0.1667, 0.4693], ["N", 0.3333, 0.5, 0.4693], ["N", 0.5, 0.8333, 0.4693], ["N", 0.5, 0.3333, 0.4693], ["N", 0.6667, 0.6667, 0.4693], ["N", 0.8333, 1.0, 0.4693], ["N", 0.6667, 0.1667, 0.4693], ["N", 0.8333, 0.5, 0.4693], ["N", 0.0, 0.8333, 0.4693], ["N", 1.0, 0.3333, 0.4693], ["Ga", 0.1667, 0.6667, 0.428], ["Ga", 0.3333, 1.0, 0.428], ["Ga", 0.1667, 0.1667, 0.428], ["Ga", 0.3333, 0.5, 0.428], ["Ga", 0.5, 0.8333, 0.428], ["Ga", 0.5, 0.3333, 0.428], ["Ga", 0.6667, 0.6667, 0.428], ["Ga", 0.8333, 1.0, 0.428], ["Ga", 0.6667, 0.1667, 0.428], ["Ga", 0.8333, 0.5, 0.428], ["Ga", 0.0, 0.8333, 0.428], ["Ga", 1.0, 0.3333, 0.428], ["N", 0.0, 0.5, 0.4144], ["N", 0.1667, 0.8333, 0.4144], ["N", 0.0, 0.0, 0.4144], ["N", 0.1667, 0.3333, 0.4144], ["N", 0.3333, 0.6667, 0.4144], ["N", 0.3333, 0.1667, 0.4144], ["N", 0.5, 0.5, 0.4144], ["N", 0.6667, 0.8333, 0.4144], ["N", 0.5, 0.0, 0.4144], ["N", 0.6667, 0.3333, 0.4144], ["N", 0.8333, 0.6667, 0.4144], ["N", 0.8333, 0.1667, 0.4144], ["Ga", 0.0, 0.5, 0.3731], ["Ga", 0.1667, 0.8333, 0.3731], ["Ga", 0.0, 0.0, 0.3731], ["Ga", 0.1667, 0.3333, 0.3731], ["Ga", 0.3333, 0.6667, 0.3731], ["Ga", 0.3333, 0.1667, 0.3731], ["Ga", 0.5, 0.5, 0.3731], ["Ga", 0.6667, 0.8333, 0.3731], ["Ga", 0.5, 0.0, 0.3731], ["Ga", 0.6667, 0.3333, 0.3731], ["Ga", 0.8333, 0.6667, 0.3731], ["Ga", 0.8333, 0.1667, 0.3731], ["N", 0.1667, 0.6667, 0.3596], ["N", 0.3333, 1.0, 0.3596], ["N", 0.1667, 0.1667, 0.3596], ["N", 0.3333, 0.5, 0.3596], ["N", 0.5, 0.8333, 0.3596], ["N", 0.5, 0.3333, 0.3596], ["N", 0.6667, 0.6667, 0.3596], ["N", 0.8333, 1.0, 0.3596], ["N", 0.6667, 0.1667, 0.3596], ["N", 0.8333, 0.5, 0.3596], ["N", 0.0, 0.8333, 0.3596], ["N", 1.0, 0.3333, 0.3596], ["H", 0.3333, 1.0, 0.3381], ["H", 0.1667, 0.1667, 0.3381], ["H", 0.3333, 0.5, 0.3381], ["H", 0.5, 0.8333, 0.3381], ["H", 0.6667, 0.6667, 0.3381], ["H", 0.6667, 0.1667, 0.3381], ["H", 0.8333, 0.5, 0.3381], ["H", 0.0, 0.8333, 0.3381], ["H", 1.0, 0.3333, 0.3381], ["Ga", 0.0027, 0.5005, 0.0005], ["Ga", 0.1657, 0.8316, 0.0003], ["Ga", 0.9973, 0.9947, 0.0024], ["Ga", 0.1586, 0.3283, 0.0011], ["Ga", 0.3305, 0.672, 0.9982], ["Ga", 0.3264, 0.1666, 0.0014], ["Ga", 0.5002, 0.5034, 0.9997], ["Ga", 0.662, 0.8267, 0.9993], ["Ga", 0.5056, 0.9994, 0.9977], ["Ga", 0.6581, 0.3282, 0.0002], ["Ga", 0.8316, 0.6638, 0.0035], ["Ga", 0.8296, 0.1717, 0.9995], ["N", 0.1642, 0.6672, 0.0148], ["N", 0.3358, 0.0014, 0.0111], ["N", 0.1612, 0.1639, 0.015], ["N", 0.3295, 0.4997, 0.0111], ["N", 0.501, 0.8333, 0.0133], ["N", 0.4942, 0.3339, 0.0136], ["N", 0.6641, 0.6654, 0.0146], ["N", 0.8293, 0.9998, 0.0112], ["N", 0.6628, 0.1665, 0.0143], ["N", 0.8297, 0.4936, 0.0127], ["N", 0.9994, 0.831, 0.0152], ["N", 0.9972, 0.3328, 0.0146], ["Ga", 0.1667, 0.6667, 0.0551], ["Ga", 0.3345, 0.9999, 0.054], ["Ga", 0.1663, 0.1667, 0.0557], ["Ga", 0.333, 0.5007, 0.0539], ["Ga", 0.5, 0.8336, 0.0543], ["Ga", 0.4998, 0.3339, 0.0549], ["Ga", 0.6658, 0.6668, 0.0554], ["Ga", 0.832, 0.0001, 0.0542], ["Ga", 0.6659, 0.1663, 0.0548], ["Ga", 0.8332, 0.4982, 0.0547], ["Ga", 0.0008, 0.8332, 0.0558], ["Ga", 0.9995, 0.3333, 0.0552], ["N", 0.0, 0.5, 0.0684], ["N", 0.1667, 0.8333, 0.0684], ["N", 0.0, 0.0, 0.0684], ["N", 0.1667, 0.3333, 0.0684], ["N", 0.3333, 0.6667, 0.0684], ["N", 0.3333, 0.1667, 0.0684], ["N", 0.5, 0.5, 0.0684], ["N", 0.6667, 0.8333, 0.0684], ["N", 0.5, 0.0, 0.0684], ["N", 0.6667, 0.3333, 0.0684], ["N", 0.8333, 0.6667, 0.0684], ["N", 0.8333, 0.1667, 0.0684], ["Ga", 0.0, 0.5, 0.1097], ["Ga", 0.1667, 0.8333, 0.1097], ["Ga", 0.0, 0.0, 0.1097], ["Ga", 0.1667, 0.3333, 0.1097], ["Ga", 0.3333, 0.6667, 0.1097], ["Ga", 0.3333, 0.1667, 0.1097], ["Ga", 0.5, 0.5, 0.1097], ["Ga", 0.6667, 0.8333, 0.1097], ["Ga", 0.5, 0.0, 0.1097], ["Ga", 0.6667, 0.3333, 0.1097], ["Ga", 0.8333, 0.6667, 0.1097], ["Ga", 0.8333, 0.1667, 0.1097], ["N", 0.1667, 0.6667, 0.1232], ["N", 0.3333, 1.0, 0.1232], ["N", 0.1667, 0.1667, 0.1232], ["N", 0.3333, 0.5, 0.1232], ["N", 0.5, 0.8333, 0.1232], ["N", 0.5, 0.3333, 0.1232], ["N", 0.6667, 0.6667, 0.1232], ["N", 0.8333, 1.0, 0.1232], ["N", 0.6667, 0.1667, 0.1232], ["N", 0.8333, 0.5, 0.1232], ["N", 0.0, 0.8333, 0.1232], ["N", 1.0, 0.3333, 0.1232], ["Ga", 0.1667, 0.6667, 0.1645], ["Ga", 0.3333, 1.0, 0.1645], ["Ga", 0.1667, 0.1667, 0.1645], ["Ga", 0.3333, 0.5, 0.1645], ["Ga", 0.5, 0.8333, 0.1645], ["Ga", 0.5, 0.3333, 0.1645], ["Ga", 0.6667, 0.6667, 0.1645], ["Ga", 0.8333, 1.0, 0.1645], ["Ga", 0.6667, 0.1667, 0.1645], ["Ga", 0.8333, 0.5, 0.1645], ["Ga", 0.0, 0.8333, 0.1645], ["Ga", 1.0, 0.3333, 0.1645], ["N", 0.0, 0.5, 0.1781], ["N", 0.1667, 0.8333, 0.1781], ["N", 0.0, 0.0, 0.1781], ["N", 0.1667, 0.3333, 0.1781], ["N", 0.3333, 0.6667, 0.1781], ["N", 0.3333, 0.1667, 0.1781], ["N", 0.5, 0.5, 0.1781], ["N", 0.6667, 0.8333, 0.1781], ["N", 0.5, 0.0, 0.1781], ["N", 0.6667, 0.3333, 0.1781], ["N", 0.8333, 0.6667, 0.1781], ["N", 0.8333, 0.1667, 0.1781], ["Ga", 0.0, 0.5, 0.2194], ["Ga", 0.1667, 0.8333, 0.2194], ["Ga", 0.0, 0.0, 0.2194], ["Ga", 0.1667, 0.3333, 0.2194], ["Ga", 0.3333, 0.6667, 0.2194], ["Ga", 0.3333, 0.1667, 0.2194], ["Ga", 0.5, 0.5, 0.2194], ["Ga", 0.6667, 0.8333, 0.2194], ["Ga", 0.5, 0.0, 0.2194], ["Ga", 0.6667, 0.3333, 0.2194], ["Ga", 0.8333, 0.6667, 0.2194], ["Ga", 0.8333, 0.1667, 0.2194], ["N", 0.1667, 0.6667, 0.2329], ["N", 0.3333, 1.0, 0.2329], ["N", 0.1667, 0.1667, 0.2329], ["N", 0.3333, 0.5, 0.2329], ["N", 0.5, 0.8333, 0.2329], ["N", 0.5, 0.3333, 0.2329], ["N", 0.6667, 0.6667, 0.2329], ["N", 0.8333, 1.0, 0.2329], ["N", 0.6667, 0.1667, 0.2329], ["N", 0.8333, 0.5, 0.2329], ["N", 0.0, 0.8333, 0.2329], ["N", 1.0, 0.3333, 0.2329], ["H", 0.3333, 1.0, 0.2544], ["H", 0.1667, 0.1667, 0.2544], ["H", 0.3333, 0.5, 0.2544], ["H", 0.5, 0.8333, 0.2544], ["H", 0.6667, 0.6667, 0.2544], ["H", 0.6667, 0.1667, 0.2544], ["H", 0.8333, 0.5, 0.2544], ["H", 0.0, 0.8333, 0.2544], ["H", 1.0, 0.3333, 0.2544], ["O", 0.7091, 0.731, 0.6568], ["Al", 0.3651, 0.7292, 0.8925], ["O", 0.6313, 0.2715, 0.6332], ["O", 0.033, 0.9834, 0.9636], ["O", 0.9781, 0.3467, 0.7277], ["Ge", 0.1317, 0.1505, 0.9463], ["Ge", 0.9924, 0.1815, 0.8021], ["O", 0.986, 0.6011, 0.7096], ["Al", 0.8021, 0.208, 0.7448], ["O", 0.1705, 0.4443, 0.6768], ["O", 0.3275, 0.7246, 0.9626], ["Al", 0.379, 0.0461, 0.8347], ["Ge", 0.1114, 0.3716, 0.752], ["Al", 0.7832, 0.7258, 0.7409], ["O", 0.2198, 0.209, 0.6797], ["O", 0.4202, 0.2988, 0.913], ["O", 0.8292, 0.5303, 0.8722], ["Al", 0.5532, 0.9159, 0.6477], ["Al", 0.9063, 0.4275, 0.7043], ["Al", 0.3437, 0.0894, 0.7162], ["O", 0.8504, 0.8163, 0.9225], ["Al", 0.8882, 0.888, 0.6606], ["Al", 0.0341, 0.7697, 0.7013], ["O", 0.6773, 0.4749, 0.6827], ["O", 0.0717, 0.3507, 0.9135], ["O", 0.582, 0.8153, 0.8332], ["O", 0.8342, 0.3754, 0.9238], ["O", 0.3304, 0.5669, 0.8779], ["O", 0.4327, 0.7118, 0.6342], ["O", 0.3791, 0.1892, 0.8205], ["O", 0.0721, 0.8366, 0.7809], ["Al", 0.5211, 0.9641, 0.7556], ["O", 0.6545, 0.5429, 0.7413], ["O", 0.2255, 0.5323, 0.77], ["O", 0.6715, 0.1215, 0.7729], ["O", 0.5291, 0.0393, 0.8238], ["O", 0.4346, 0.3782, 0.7774], ["O", 0.7795, 0.0227, 0.9257], ["O", 0.4464, 0.1249, 0.6837], ["Al", 0.8958, 0.4721, 0.8425], ["Al", 0.4192, 0.838, 0.824], ["Ge", 0.6978, 0.9097, 0.7023], ["Al", 0.4557, 0.6187, 0.8474], ["O", 0.9558, 0.8179, 0.7307], ["O", 0.0345, 0.5854, 0.8173], ["O", 0.8505, 0.9922, 0.6823], ["O", 0.5247, 0.5105, 0.6353], ["Al", 0.9229, 0.8448, 0.7982], ["O", 0.647, 0.4924, 0.8107], ["O", 0.6827, 0.0584, 0.871], ["Al", 0.1191, 0.9131, 0.7477], ["Al", 0.6952, 0.1599, 0.8105], ["O", 0.5996, 0.2916, 0.9617], ["O", 0.2629, 0.8728, 0.8248], ["Al", 0.6103, 0.911, 0.9404], ["O", 0.3215, 0.1512, 0.6308], ["O", 0.5973, 0.6388, 0.8678], ["O", 0.4506, 0.5148, 0.689], ["O", 0.135, 0.8109, 0.9616], ["Al", 0.483, 0.227, 0.8897], ["O", 0.0115, 0.0059, 0.6331], ["O", 0.8547, 0.948, 0.8695], ["O", 0.4492, 0.9804, 0.6306], ["Al", 0.3997, 0.6979, 0.7652], ["O", 0.0912, 0.2678, 0.9636], ["O", 0.9524, 0.7791, 0.8288], ["Al", 0.5975, 0.1293, 0.7037], ["Al", 0.14, 0.5132, 0.8281], ["O", 0.3935, 0.4499, 0.829], ["O", 0.9051, 0.3739, 0.6694], ["O", 0.8296, 0.2355, 0.9632], ["O", 0.4253, 0.8454, 0.7855], ["Al", 0.9824, 0.8056, 0.9454], ["O", 0.537, 0.5072, 0.9603], ["O", 0.4796, 0.6135, 0.7816], ["Al", 0.4758, 0.3353, 0.9466], ["O", 0.1815, 0.2834, 0.7754], ["O", 0.554, 0.3626, 0.8628], ["O", 0.9797, 0.8095, 0.6709], ["O", 0.7765, 0.3245, 0.8253], ["O", 0.8216, 0.5833, 0.628], ["O", 0.051, 0.5105, 0.9623], ["O", 0.3199, 0.636, 0.8254], ["Al", 0.6049, 0.5525, 0.7785], ["O", 0.9418, 0.2469, 0.772], ["O", 0.6973, 0.5445, 0.9144], ["Ge", 0.727, 0.9631, 0.8492], ["Al", 0.6768, 0.2066, 0.9416], ["Al", 0.1717, 0.159, 0.6447], ["Al", 0.0902, 0.7676, 0.8142], ["Al", 0.1673, 0.6779, 0.9452], ["O", 0.576, 0.1573, 0.9098], ["O", 0.2394, 0.3623, 0.7282], ["O", 0.5794, 0.027, 0.9609], ["O", 0.1205, 0.5244, 0.6231], ["O", 0.8318, 0.6817, 0.9652], ["O", 0.1504, 0.2957, 0.6307], ["O", 0.4055, 0.8418, 0.8643], ["Ge", 0.8812, 0.9751, 0.906], ["Al", 0.7632, 0.2439, 0.6506], ["O", 0.2348, 0.0921, 0.7466], ["O", 0.4288, 0.2904, 0.7217], ["O", 0.3046, 0.209, 0.9623], ["O", 0.7718, 0.7338, 0.7781], ["O", 0.2013, 0.9018, 0.7152], ["Ge", 0.6965, 0.5637, 0.6516], ["Al", 0.151, 0.4836, 0.8902], ["O", 0.8855, 0.2443, 0.6276], ["O", 0.4733, 0.8074, 0.737], ["O", 0.0461, 0.4747, 0.8613], ["O", 0.6895, 0.7732, 0.7201], ["Al", 0.561, 0.4551, 0.7102], ["Al", 0.5177, 0.0024, 0.885], ["Al", 0.3258, 0.4472, 0.7934], ["O", 0.4751, 0.0621, 0.7327], ["O", 0.1047, 0.3421, 0.8195], ["Al", 0.4603, 0.1334, 0.647], ["O", 0.2044, 0.6447, 0.9103], ["O", 0.4023, 0.0699, 0.8716], ["O", 0.7379, 0.2907, 0.7186], ["Al", 0.3143, 0.272, 0.7513], ["O", 0.6894, 0.9486, 0.6247], ["O", 0.5503, 0.8216, 0.6787], ["Al", 0.9806, 0.3493, 0.9427], ["Al", 0.6916, 0.6639, 0.9435], ["Ge", 0.8533, 0.5293, 0.91], ["O", 0.4952, 0.8653, 0.9123], ["Ge", 0.2669, 0.378, 0.6908], ["Al", 0.0549, 0.3833, 0.6473], ["O", 0.0682, 0.0873, 0.9124], ["Al", 0.5123, 0.6545, 0.6601], ["Ge", 0.4947, 0.363, 0.826], ["O", 0.6383, 0.7861, 0.9593], ["O", 0.6481, 0.0917, 0.6694], ["Al", 0.6644, 0.537, 0.8754], ["O", 0.9867, 0.0256, 0.7972], ["O", 0.8152, 0.0951, 0.8211], ["O", 0.997, 0.6778, 0.9226], ["O", 0.7008, 0.0471, 0.7231]]}, "structure_after_r2scan": {"lattice_angstrom": [[9.567, 5.524, 0.0], [-9.567, 5.524, 0.0], [0.0, 0.0, 47.355]], "sites_fractional": [["Ga", 0.0124, 0.4985, 0.5918], ["Ga", 0.1691, 0.8342, 0.5857], ["Ga", 0.9984, 0.9994, 0.5933], ["Ga", 0.1642, 0.3313, 0.5921], ["Ga", 0.3267, 0.6574, 0.6], ["Ga", 0.3348, 0.1686, 0.591], ["Ga", 0.5038, 0.5043, 0.5952], ["Ga", 0.6652, 0.845, 0.5932], ["Ga", 0.4981, 0.9934, 0.5921], ["Ga", 0.6688, 0.3277, 0.5936], ["Ga", 0.8326, 0.6562, 0.5921], ["Ga", 0.8355, 0.1624, 0.5931], ["N", 0.1747, 0.6726, 0.5781], ["N", 0.3351, 0.003, 0.5781], ["N", 0.1669, 0.1633, 0.5789], ["N", 0.3358, 0.4996, 0.5814], ["N", 0.4914, 0.8263, 0.5788], ["N", 0.5052, 0.3373, 0.5804], ["N", 0.6702, 0.6723, 0.581], ["N", 0.8396, 0.0012, 0.5779], ["N", 0.6658, 0.1614, 0.5794], ["N", 0.8378, 0.4914, 0.5789], ["N", 0.998, 0.8304, 0.5802], ["N", 0.0026, 0.33, 0.5767], ["Ga", 0.169, 0.6658, 0.5373], ["Ga", 0.3355, 0.0017, 0.5367], ["Ga", 0.166, 0.1667, 0.5378], ["Ga", 0.3339, 0.5014, 0.5393], ["Ga", 0.4979, 0.8315, 0.5385], ["Ga", 0.5017, 0.3353, 0.5384], ["Ga", 0.6663, 0.6681, 0.5389], ["Ga", 0.834, 0.0008, 0.5376], ["Ga", 0.6673, 0.1661, 0.5382], ["Ga", 0.8342, 0.4977, 0.5379], ["Ga", 0.9981, 0.8333, 0.5375], ["Ga", 0.0002, 0.3324, 0.5371], ["N", 0.0, 0.5, 0.5241], ["N", 0.1667, 0.8333, 0.5241], ["N", 0.0, 0.0, 0.5241], ["N", 0.1667, 0.3333, 0.5241], ["N", 0.3333, 0.6667, 0.5241], ["N", 0.3333, 0.1667, 0.5241], ["N", 0.5, 0.5, 0.5241], ["N", 0.6667, 0.8333, 0.5241], ["N", 0.5, 0.0, 0.5241], ["N", 0.6667, 0.3333, 0.5241], ["N", 0.8333, 0.6667, 0.5241], ["N", 0.8333, 0.1667, 0.5241], ["Ga", 0.0, 0.5, 0.4828], ["Ga", 0.1667, 0.8333, 0.4828], ["Ga", 0.0, 0.0, 0.4828], ["Ga", 0.1667, 0.3333, 0.4828], ["Ga", 0.3333, 0.6667, 0.4828], ["Ga", 0.3333, 0.1667, 0.4828], ["Ga", 0.5, 0.5, 0.4828], ["Ga", 0.6667, 0.8333, 0.4828], ["Ga", 0.5, 0.0, 0.4828], ["Ga", 0.6667, 0.3333, 0.4828], ["Ga", 0.8333, 0.6667, 0.4828], ["Ga", 0.8333, 0.1667, 0.4828], ["N", 0.1667, 0.6667, 0.4693], ["N", 0.3333, 1.0, 0.4693], ["N", 0.1667, 0.1667, 0.4693], ["N", 0.3333, 0.5, 0.4693], ["N", 0.5, 0.8333, 0.4693], ["N", 0.5, 0.3333, 0.4693], ["N", 0.6667, 0.6667, 0.4693], ["N", 0.8333, 1.0, 0.4693], ["N", 0.6667, 0.1667, 0.4693], ["N", 0.8333, 0.5, 0.4693], ["N", 0.0, 0.8333, 0.4693], ["N", 1.0, 0.3333, 0.4693], ["Ga", 0.1667, 0.6667, 0.428], ["Ga", 0.3333, 1.0, 0.428], ["Ga", 0.1667, 0.1667, 0.428], ["Ga", 0.3333, 0.5, 0.428], ["Ga", 0.5, 0.8333, 0.428], ["Ga", 0.5, 0.3333, 0.428], ["Ga", 0.6667, 0.6667, 0.428], ["Ga", 0.8333, 1.0, 0.428], ["Ga", 0.6667, 0.1667, 0.428], ["Ga", 0.8333, 0.5, 0.428], ["Ga", 0.0, 0.8333, 0.428], ["Ga", 1.0, 0.3333, 0.428], ["N", 0.0, 0.5, 0.4144], ["N", 0.1667, 0.8333, 0.4144], ["N", 0.0, 0.0, 0.4144], ["N", 0.1667, 0.3333, 0.4144], ["N", 0.3333, 0.6667, 0.4144], ["N", 0.3333, 0.1667, 0.4144], ["N", 0.5, 0.5, 0.4144], ["N", 0.6667, 0.8333, 0.4144], ["N", 0.5, 0.0, 0.4144], ["N", 0.6667, 0.3333, 0.4144], ["N", 0.8333, 0.6667, 0.4144], ["N", 0.8333, 0.1667, 0.4144], ["Ga", 0.0, 0.5, 0.3731], ["Ga", 0.1667, 0.8333, 0.3731], ["Ga", 0.0, 0.0, 0.3731], ["Ga", 0.1667, 0.3333, 0.3731], ["Ga", 0.3333, 0.6667, 0.3731], ["Ga", 0.3333, 0.1667, 0.3731], ["Ga", 0.5, 0.5, 0.3731], ["Ga", 0.6667, 0.8333, 0.3731], ["Ga", 0.5, 0.0, 0.3731], ["Ga", 0.6667, 0.3333, 0.3731], ["Ga", 0.8333, 0.6667, 0.3731], ["Ga", 0.8333, 0.1667, 0.3731], ["N", 0.1667, 0.6667, 0.3596], ["N", 0.3333, 1.0, 0.3596], ["N", 0.1667, 0.1667, 0.3596], ["N", 0.3333, 0.5, 0.3596], ["N", 0.5, 0.8333, 0.3596], ["N", 0.5, 0.3333, 0.3596], ["N", 0.6667, 0.6667, 0.3596], ["N", 0.8333, 1.0, 0.3596], ["N", 0.6667, 0.1667, 0.3596], ["N", 0.8333, 0.5, 0.3596], ["N", 0.0, 0.8333, 0.3596], ["N", 1.0, 0.3333, 0.3596], ["H", 0.3333, 1.0, 0.3381], ["H", 0.1667, 0.1667, 0.3381], ["H", 0.3333, 0.5, 0.3381], ["H", 0.5, 0.8333, 0.3381], ["H", 0.6667, 0.6667, 0.3381], ["H", 0.6667, 0.1667, 0.3381], ["H", 0.8333, 0.5, 0.3381], ["H", 0.0, 0.8333, 0.3381], ["H", 1.0, 0.3333, 0.3381], ["Ga", 0.0033, 0.5019, 0.0003], ["Ga", 0.1659, 0.8331, 0.0002], ["Ga", 0.9979, 0.9961, 0.002], ["Ga", 0.1589, 0.3292, 0.0008], ["Ga", 0.3304, 0.6734, 0.9981], ["Ga", 0.3271, 0.168, 0.0011], ["Ga", 0.5007, 0.5046, 0.9994], ["Ga", 0.6622, 0.8278, 0.9989], ["Ga", 0.5064, 0.0006, 0.9974], ["Ga", 0.6585, 0.3296, 1.0], ["Ga", 0.8321, 0.6655, 0.0032], ["Ga", 0.8301, 0.1735, 0.9992], ["N", 0.1644, 0.6686, 0.0148], ["N", 0.3367, 0.0029, 0.011], ["N", 0.1618, 0.165, 0.0149], ["N", 0.3299, 0.5009, 0.011], ["N", 0.5016, 0.8347, 0.0131], ["N", 0.4947, 0.3353, 0.0136], ["N", 0.6644, 0.6667, 0.0145], ["N", 0.8297, 0.0011, 0.011], ["N", 0.6634, 0.1679, 0.0141], ["N", 0.8303, 0.4953, 0.0125], ["N", 0.9998, 0.8326, 0.0152], ["N", 0.9978, 0.3342, 0.0145], ["Ga", 0.1666, 0.6669, 0.055], ["Ga", 0.3347, 0.0002, 0.0539], ["Ga", 0.1662, 0.1668, 0.0556], ["Ga", 0.3329, 0.5008, 0.0537], ["Ga", 0.5001, 0.8338, 0.0542], ["Ga", 0.4997, 0.3341, 0.0548], ["Ga", 0.6657, 0.667, 0.0553], ["Ga", 0.832, 0.0003, 0.054], ["Ga", 0.6659, 0.1665, 0.0547], ["Ga", 0.8332, 0.4984, 0.0546], ["Ga", 0.0008, 0.8334, 0.0557], ["Ga", 0.9995, 0.3334, 0.0551], ["N", 0.0, 0.5, 0.0684], ["N", 0.1667, 0.8333, 0.0684], ["N", 0.0, 0.0, 0.0684], ["N", 0.1667, 0.3333, 0.0684], ["N", 0.3333, 0.6667, 0.0684], ["N", 0.3333, 0.1667, 0.0684], ["N", 0.5, 0.5, 0.0684], ["N", 0.6667, 0.8333, 0.0684], ["N", 0.5, 0.0, 0.0684], ["N", 0.6667, 0.3333, 0.0684], ["N", 0.8333, 0.6667, 0.0684], ["N", 0.8333, 0.1667, 0.0684], ["Ga", 0.0, 0.5, 0.1097], ["Ga", 0.1667, 0.8333, 0.1097], ["Ga", 0.0, 0.0, 0.1097], ["Ga", 0.1667, 0.3333, 0.1097], ["Ga", 0.3333, 0.6667, 0.1097], ["Ga", 0.3333, 0.1667, 0.1097], ["Ga", 0.5, 0.5, 0.1097], ["Ga", 0.6667, 0.8333, 0.1097], ["Ga", 0.5, 0.0, 0.1097], ["Ga", 0.6667, 0.3333, 0.1097], ["Ga", 0.8333, 0.6667, 0.1097], ["Ga", 0.8333, 0.1667, 0.1097], ["N", 0.1667, 0.6667, 0.1232], ["N", 0.3333, 1.0, 0.1232], ["N", 0.1667, 0.1667, 0.1232], ["N", 0.3333, 0.5, 0.1232], ["N", 0.5, 0.8333, 0.1232], ["N", 0.5, 0.3333, 0.1232], ["N", 0.6667, 0.6667, 0.1232], ["N", 0.8333, 1.0, 0.1232], ["N", 0.6667, 0.1667, 0.1232], ["N", 0.8333, 0.5, 0.1232], ["N", 0.0, 0.8333, 0.1232], ["N", 1.0, 0.3333, 0.1232], ["Ga", 0.1667, 0.6667, 0.1645], ["Ga", 0.3333, 1.0, 0.1645], ["Ga", 0.1667, 0.1667, 0.1645], ["Ga", 0.3333, 0.5, 0.1645], ["Ga", 0.5, 0.8333, 0.1645], ["Ga", 0.5, 0.3333, 0.1645], ["Ga", 0.6667, 0.6667, 0.1645], ["Ga", 0.8333, 1.0, 0.1645], ["Ga", 0.6667, 0.1667, 0.1645], ["Ga", 0.8333, 0.5, 0.1645], ["Ga", 0.0, 0.8333, 0.1645], ["Ga", 1.0, 0.3333, 0.1645], ["N", 0.0, 0.5, 0.1781], ["N", 0.1667, 0.8333, 0.1781], ["N", 0.0, 0.0, 0.1781], ["N", 0.1667, 0.3333, 0.1781], ["N", 0.3333, 0.6667, 0.1781], ["N", 0.3333, 0.1667, 0.1781], ["N", 0.5, 0.5, 0.1781], ["N", 0.6667, 0.8333, 0.1781], ["N", 0.5, 0.0, 0.1781], ["N", 0.6667, 0.3333, 0.1781], ["N", 0.8333, 0.6667, 0.1781], ["N", 0.8333, 0.1667, 0.1781], ["Ga", 0.0, 0.5, 0.2194], ["Ga", 0.1667, 0.8333, 0.2194], ["Ga", 0.0, 0.0, 0.2194], ["Ga", 0.1667, 0.3333, 0.2194], ["Ga", 0.3333, 0.6667, 0.2194], ["Ga", 0.3333, 0.1667, 0.2194], ["Ga", 0.5, 0.5, 0.2194], ["Ga", 0.6667, 0.8333, 0.2194], ["Ga", 0.5, 0.0, 0.2194], ["Ga", 0.6667, 0.3333, 0.2194], ["Ga", 0.8333, 0.6667, 0.2194], ["Ga", 0.8333, 0.1667, 0.2194], ["N", 0.1667, 0.6667, 0.2329], ["N", 0.3333, 1.0, 0.2329], ["N", 0.1667, 0.1667, 0.2329], ["N", 0.3333, 0.5, 0.2329], ["N", 0.5, 0.8333, 0.2329], ["N", 0.5, 0.3333, 0.2329], ["N", 0.6667, 0.6667, 0.2329], ["N", 0.8333, 1.0, 0.2329], ["N", 0.6667, 0.1667, 0.2329], ["N", 0.8333, 0.5, 0.2329], ["N", 0.0, 0.8333, 0.2329], ["N", 1.0, 0.3333, 0.2329], ["H", 0.3333, 1.0, 0.2544], ["H", 0.1667, 0.1667, 0.2544], ["H", 0.3333, 0.5, 0.2544], ["H", 0.5, 0.8333, 0.2544], ["H", 0.6667, 0.6667, 0.2544], ["H", 0.6667, 0.1667, 0.2544], ["H", 0.8333, 0.5, 0.2544], ["H", 0.0, 0.8333, 0.2544], ["H", 1.0, 0.3333, 0.2544], ["O", 0.7094, 0.7355, 0.6566], ["Al", 0.3677, 0.7359, 0.8924], ["O", 0.6337, 0.2766, 0.6332], ["O", 0.0341, 0.9858, 0.9633], ["O", 0.9885, 0.3714, 0.7305], ["Ge", 0.134, 0.1532, 0.946], ["Ge", 0.9943, 0.1824, 0.8033], ["O", 0.9913, 0.6147, 0.7078], ["Al", 0.814, 0.223, 0.7451], ["O", 0.1736, 0.4461, 0.6772], ["O", 0.3271, 0.7267, 0.9626], ["Al", 0.3859, 0.053, 0.8338], ["Ge", 0.1219, 0.378, 0.7531], ["Al", 0.795, 0.7315, 0.7406], ["O", 0.2214, 0.2106, 0.6797], ["O", 0.4191, 0.2997, 0.9128], ["O", 0.8326, 0.537, 0.8719], ["Al", 0.5588, 0.9246, 0.6485], ["Al", 0.9155, 0.4405, 0.7047], ["Al", 0.3527, 0.0994, 0.7167], ["O", 0.8522, 0.8191, 0.9218], ["Al", 0.8852, 0.8959, 0.6618], ["Al", 0.0432, 0.7849, 0.7007], ["O", 0.6796, 0.48, 0.6825], ["O", 0.0727, 0.3554, 0.9132], ["O", 0.5865, 0.8205, 0.833], ["O", 0.8352, 0.3785, 0.9236], ["O", 0.3334, 0.5734, 0.8778], ["O", 0.435, 0.7143, 0.6339], ["O", 0.3898, 0.1976, 0.8193], ["O", 0.0815, 0.8417, 0.7808], ["Al", 0.5401, 0.9811, 0.7556], ["O", 0.6693, 0.5478, 0.7415], ["O", 0.2478, 0.5452, 0.7683], ["O", 0.6833, 0.1398, 0.7732], ["O", 0.5362, 0.0458, 0.8236], ["O", 0.4514, 0.3922, 0.7767], ["O", 0.7832, 0.0268, 0.9256], ["O", 0.4544, 0.1363, 0.6841], ["Al", 0.9036, 0.4827, 0.8421], ["Al", 0.4265, 0.8442, 0.8232], ["Ge", 0.6871, 0.9061, 0.7051], ["Al", 0.4602, 0.6251, 0.8475], ["O", 0.9671, 0.8313, 0.7307], ["O", 0.0423, 0.5883, 0.8162], ["O", 0.8393, 0.9918, 0.6838], ["O", 0.5257, 0.5135, 0.6352], ["Al", 0.9337, 0.8503, 0.7988], ["O", 0.6577, 0.5022, 0.8114], ["O", 0.6878, 0.0643, 0.8713], ["Al", 0.1297, 0.9214, 0.7479], ["Al", 0.7017, 0.1696, 0.8108], ["O", 0.6018, 0.2959, 0.9615], ["O", 0.2721, 0.8788, 0.8238], ["Al", 0.6141, 0.9157, 0.94], ["O", 0.3212, 0.1529, 0.6309], ["O", 0.6015, 0.6459, 0.8681], ["O", 0.4525, 0.5186, 0.6895], ["O", 0.1351, 0.813, 0.9616], ["Al", 0.4851, 0.2316, 0.8894], ["O", 0.0069, 0.012, 0.6333], ["O", 0.8608, 0.9557, 0.869], ["O", 0.4529, 0.9866, 0.6313], ["Al", 0.4213, 0.7123, 0.7641], ["O", 0.0936, 0.2709, 0.9632], ["O", 0.9608, 0.7785, 0.8288], ["Al", 0.6064, 0.1411, 0.704], ["Al", 0.1458, 0.5164, 0.8284], ["O", 0.4008, 0.4582, 0.8283], ["O", 0.911, 0.3801, 0.6701], ["O", 0.831, 0.2386, 0.9629], ["O", 0.4389, 0.8558, 0.7843], ["Al", 0.9832, 0.8082, 0.9451], ["O", 0.538, 0.5099, 0.96], ["O", 0.5015, 0.6305, 0.7811], ["Al", 0.4774, 0.3384, 0.9462], ["O", 0.1999, 0.3011, 0.7774], ["O", 0.5563, 0.3689, 0.8629], ["O", 0.9887, 0.8284, 0.6709], ["O", 0.7838, 0.3325, 0.8258], ["O", 0.8246, 0.5915, 0.6284], ["O", 0.051, 0.513, 0.9621], ["O", 0.3259, 0.6404, 0.8247], ["Al", 0.6216, 0.5621, 0.7786], ["O", 0.9526, 0.2389, 0.7706], ["O", 0.6988, 0.5467, 0.9143], ["Ge", 0.7295, 0.9682, 0.8492], ["Al", 0.6785, 0.2109, 0.9414], ["Al", 0.1709, 0.1607, 0.6449], ["Al", 0.0994, 0.7705, 0.8136], ["Al", 0.1673, 0.6807, 0.9451], ["O", 0.5775, 0.1617, 0.9096], ["O", 0.2358, 0.3552, 0.7283], ["O", 0.5815, 0.0305, 0.9608], ["O", 0.1227, 0.5272, 0.6233], ["O", 0.8327, 0.6862, 0.965], ["O", 0.1518, 0.2987, 0.6308], ["O", 0.411, 0.8475, 0.864], ["Ge", 0.8842, 0.9791, 0.9056], ["Al", 0.7674, 0.2525, 0.6512], ["O", 0.2461, 0.0998, 0.748], ["O", 0.4345, 0.2988, 0.7219], ["O", 0.3066, 0.2111, 0.9621], ["O", 0.7856, 0.742, 0.7778], ["O", 0.2108, 0.9132, 0.7149], ["Ge", 0.6968, 0.5684, 0.6515], ["Al", 0.1545, 0.4899, 0.8904], ["O", 0.8868, 0.2522, 0.6275], ["O", 0.507, 0.8266, 0.7365], ["O", 0.0527, 0.487, 0.8616], ["O", 0.6955, 0.7673, 0.7187], ["Al", 0.5684, 0.4631, 0.7107], ["Al", 0.5216, 0.0081, 0.8846], ["Al", 0.3478, 0.467, 0.7919], ["O", 0.4834, 0.0697, 0.7327], ["O", 0.0923, 0.3406, 0.8212], ["Al", 0.4627, 0.1397, 0.6474], ["O", 0.2081, 0.6506, 0.9105], ["O", 0.4073, 0.0762, 0.8707], ["O", 0.7472, 0.3021, 0.7185], ["Al", 0.3234, 0.2793, 0.7523], ["O", 0.6894, 0.9559, 0.6241], ["O", 0.548, 0.8243, 0.6791], ["Al", 0.9809, 0.3526, 0.9423], ["Al", 0.6928, 0.6668, 0.943], ["Ge", 0.8554, 0.5327, 0.9096], ["O", 0.4981, 0.8712, 0.9122], ["Ge", 0.2697, 0.3792, 0.6912], ["Al", 0.058, 0.3877, 0.6477], ["O", 0.0711, 0.0915, 0.9121], ["Al", 0.5129, 0.6591, 0.6604], ["Ge", 0.5026, 0.3712, 0.8257], ["O", 0.6397, 0.7891, 0.9589], ["O", 0.6531, 0.0995, 0.6698], ["Al", 0.6682, 0.5434, 0.8752], ["O", 0.9989, 0.0312, 0.7993], ["O", 0.8156, 0.096, 0.8205], ["O", 0.9985, 0.6801, 0.9227], ["O", 0.7102, 0.0596, 0.7241]]}, "definitions": "The barrier for holes is the channel's valence edge less the insulator's, and that for electrons is the insulator's conduction edge less the channel's. By our own rule, the glass's valence edge passes over one filled level for every 20 anions, which in oxides usually puts it 0.2 to 0.7 eV under the highest, and with nitrogen can put it further. Its conduction edge passes over up to as many empty levels that are spread over fewer than ten atoms.", "run_times": ["r²SCAN and HSE06 on the channel's crystal (4 atoms): 11 s on 16 vCPUs (Intel Xeon).", "melt, quench and vibrations of the glass with PET-MAD, 6 runs (117 atoms): 2,836 to 7,201 s each on 4 vCPUs (AMD EPYC).", "r²SCAN relaxation of the glass in the DFT code, 6 runs (117 atoms): 116 to 403 s each on 16 vCPUs (AMD EPYC, Intel Xeon).", "levels of the glass in the DFT code, once with HSE06 and twice with dielectric-dependent PBE0, 6 runs (117 atoms): 180 to 620 s each on 16 vCPUs (AMD EPYC, Intel Xeon).", "melt and quench of the insulator on the channel with PET-MAD, 10 runs (307 atoms): 769 to 2,313 s each on 16 vCPUs (AMD EPYC, Intel Xeon).", "r²SCAN relaxation of the stack in the DFT code, 10 runs (397 atoms): 311 to 1,126 s each on 16 vCPUs (AMD EPYC, Intel Xeon)."]}